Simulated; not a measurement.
{"reaction": "[VF(H₂O)₅]²⁺ + e⁻ ⇌ [VF(H₂O)₅]⁺", "what": "Reduction of V(III) with 1 × fluoride, at a net charge of +2, to V(II), with no proton", "ligand": {"name": "fluoride", "as_a_neutral_molecule": "HF", "SMILES_without_its_movable_protons,_and_with_its_donors_numbered": "[F-:1]"}, "about": "An equilibrium in water at 25 °C and infinite dilution, of the sort that decides what wet etches, cleans and polishes dissolve and keep in solution. A complex here has one central atom, and is given in its lowest form found, with whatever number of bound waters that has. Ions and ligands are crossed to fill series, so many of these species would really precipitate, polymerise or react further, or form too slowly to be seen, and none of that is considered.", "series": ["Reduction of M(III) with 1 × fluoride, at a net charge of +2, to M(II), with no proton", "Reduction of V(III) with 1 × L, at a net charge of +2, to V(II), with no proton", "Reduction of V(III) with n × fluoride, at a net charge of +3 − n, to V(II), with no proton", "Reduction of V(III) with 1 × fluoride, at a net charge of q, to V(II), with no proton"], "method": {"solvent": "There are two models of the water, both inside a continuum. The fuller one gives each solute 12 explicit outer waters, beyond any that are bound to its centre. The other has no outer waters. The continuum has no hydrogen bonds, and hydrates small or highly charged ions too weakly, so without outer waters a reaction that neutralises charge is often too favourable by many powers of ten.", "structures": "The learned potential OrbMol-v2, with a cheap continuum and corrections from DFT, searched the number of bound waters, the donors, the protons' places, the shape and the conformation. The lowest forms were then relaxed in B3LYP-D4 by PySCF, in C-PCM water with SMD's radii, with def2-SVP on H to F, def2-TZVP on heavier atoms (less the main groups' f functions), and diffuse functions on N, chalcogens and halogens. They were ranked by their free energy in ωB97M-V, the main method, less 8 kJ/mol for each bound water, which is our estimate of its gain from outer waters. The lowest was given outer waters, as were any close second and any likely form with one or two more bound waters, which may last only among outer ones. The lowest of those was then taken, by that method and the potential's vibrations, or by DFT's own where those were in doubt. It's used in every method. The model with no outer waters uses the form from which that cluster was begun, which needn't be its own lowest. Except under its clusters, a species is described below as it is with no outer waters.", "outer_waters": "The learned potential searched about 250 arrangements of the outer waters on that form, and B3LYP-D4 relaxed the whole of the likeliest cluster in which the solute keeps its protons and ligands. Its vibrations are from one-sided differences of DFT's forces, less the potential's estimate of their anharmonic error. A solute X has the chemical potential of X(H₂O)₁₂, less that of (H₂O)₁₂ at a twelfth of the liquid's concentration. One minimum so stands for the liquid's many arrangements. Bound waters may come off as it relaxes, which leaves more than 12 outer ones, and those further ones are subtracted at water's own chemical potential. The solute's conformation isn't searched again among the waters, so it may keep an inner hydrogen bond that they would really open. A free ligand, or an ion with only water's ligands, usually has the mean of two or three independent searches. Any CCSD(T) value with outer waters is ωB97M-V's, plus what CCSD(T) changes in the reaction without them, in which each proton is for this counted as H₃O⁺ less H₂O. There is none if a species has another form among the waters.", "free_energies": "All methods share the terms for nuclear motion: a rigid rotor with B3LYP-D4's unscaled harmonic vibrations, from differences of its forces, with Grimme's free-rotor entropy for modes under about 100 cm⁻¹. Small imaginary wavenumbers, which waters' nearly free turns often give, count as real. The terms include the spin's multiplicity and the symmetry number, which for a complex and its clusters is that of its donors on the nearest ideal polyhedron, halved if it's chiral and its ligand isn't. A linear complex has the whole molecule's, if that is larger. Other forms, conformers and orbital degeneracy aren't counted. Solutes are at 1 mol/L, and water is the pure liquid.", "stand_ins": "So it searched again, with a closed-shell element standing in for the centre, for the outer waters of [VF(H₂O)₅]⁺. DFT relaxed both results with the real element, and the second was taken if it was clearly lower or a new form.", "energies": "Final energies are single points by PySCF, in the def2-TZVPD basis with density fitting, in SMD's continuum of water at 25 °C, with SMD18's radii for Br and I and at least 2 Å for each metal. Elements past Kr have def2's scalar-relativistic core potentials, and there is no other relativity, no spin–orbit coupling and no counterpoise correction. The second continuum is C-PCM, with 1.2 times the van der Waals radii (1.32 Å for H, and at least 2.4 Å for metals) and no surface tensions. The values in a vacuum are on the same structures. There most ions with two or more negative charges don't bind their last electrons, which only the basis holds in. Open shells are unrestricted. Several fillings of the centre's open shell were tried where its levels lie close.", "water": "With outer waters, a water molecule's chemical potential is the step from (H₂O)₁₂ to (H₂O)₁₃, by the means of about 16 searches of each. Without them, it's that of one molecule in the continuum, at 55.34 mol/L.", "protons": "With outer waters, the proton's chemical potential is calculated, as the step from (H₂O)₁₂ to H⁺(H₂O)₁₂. Without them it isn't calculated: its hydration free energy is −1112.5 kJ/mol, which Tissandier and colleagues derived from measurements (as given by Kelly, Cramer and Truhlar, J. Phys. Chem. B 111, 408).", "electrons": "The electron is at the standard hydrogen electrode, with H₂ gas at 1 bar calculated in the same method.", "properties": "Charges, spins and Wiberg's bond orders are of ωB97M-V's orbitals in SMD, in intrinsic atomic orbitals that are built on the free atoms' Hartree–Fock orbitals. The frontier levels are that calculation's too, where the lowest empty one is often a diffuse state, and the dipole is about the centre of mass.", "tests": "Of 464 species that were searched again with twice the starts, 13 came out over 14 kJ/mol lower with outer waters, which is 2.5 powers of ten in a constant, and 13 as much higher. The largest fall was 25 kJ/mol. Of 925 searches of outer waters on ions that had several, 1 ended over 25 kJ/mol above their middle one, or the lower of two. Such a stray is left out, but wouldn't be noticed in a complex with a ligand, which nearly always has only one. In 189 reactions with no outer waters, ωB97M-V/def2-QZVPPD was 2.9 kJ/mol from the main method on average (4.2% of their free energies' mean size). In 189 reactions with no outer waters, ωB97M-V by Psi4 was 0.9 kJ/mol from the main method on average (1.3% of their free energies' mean size).", "runs": "The runs below include those on rival forms, whose warnings needn't apply to the forms that are used."}, "results": [{"model": "with 12 outer waters", "equation": "[VF(H₂O)₅]²⁺ + e⁻ ⇌ [VF(H₂O)₅]⁺", "known_error": "Against 76 potentials that were measured, or follow from measured constants, ωB97M-V's values with 12 outer waters were 0.20 V off on average (34% of their mean size), with a mean error of +0.12. The other methods' average misses were: PBE0-D3(BJ) 0.19, r²SCAN-D4 0.31, CCSD(T) 0.08 (on 12). Between like-charged cases that differ only in the ion or the ligand, the 104 changes were off by 35% of their measured mean size, and 96% of the 83 of 0.2 V or more had the right sign. Within one oxidation state, the 46 changes were off by 14% of their measured mean size, and 100% of the 35 of 0.2 V or more had the right sign. The check of ωB97M-V, whose marks were 0.3 V, 50% and 85%, was passed. For the 13 with this case's charges, the mean error was +0.08, with a standard deviation of 0.17. For the 4 with this ion, the mean error was +0.07. Too few have this ligand to give an error for those.", "scatter": "Independent searches of one solute's outer waters scatter by about 6 kJ/mol, which here is a standard deviation of about 0.08 in the value.", "standard potential against the hydrogen electrode, in V": {"ωB97M-V": -0.27, "PBE0-D3(BJ)": -0.26, "r²SCAN-D4": -0.48}, "agreement": "The 3 methods agree in sign, and span 0.22, or 81% of ωB97M-V's value. They share the structures and the model of the water, whose errors aren't in that spread."}, {"model": "with no outer waters", "equation": "[VF(H₂O)₅]²⁺ + e⁻ ⇌ [VF(H₂O)₅]⁺", "known_error": "Against 76 potentials that were measured, or follow from measured constants, ωB97M-V's values with no outer waters were 0.47 V off on average (83% of their mean size), with a mean error of +0.43. The other methods' average misses were: PBE0-D3(BJ) 0.36, r²SCAN-D4 0.27, LC-ωPBE-D3(BJ) 0.44, CCSD(T) 0.29 (on 12). Between like-charged cases that differ only in the ion or the ligand, the 104 changes were off by 29% of their measured mean size, and 99% of the 83 of 0.2 V or more had the right sign. Within one oxidation state, the 46 changes were off by 18% of their measured mean size, and 100% of the 35 of 0.2 V or more had the right sign. The check of ωB97M-V, whose marks were 0.3 V, 50% and 85%, was missed. For the 13 with this case's charges, the mean error was +0.54, with a standard deviation of 0.17. For the 4 with this ion, the mean error was +0.40. Too few have this ligand to give an error for those.", "standard potential against the hydrogen electrode, in V": {"ωB97M-V": 0.0, "PBE0-D3(BJ)": -0.19, "r²SCAN-D4": -0.41, "LC-ωPBE-D3(BJ)": -0.09}, "agreement": "The 4 methods agree in sign, and span 0.41. They share the structures and the model of the water, whose errors aren't in that spread.", "in_another_continuum": {"ωB97M-V in C-PCM": 0.38}}], "free_energy's_parts_kJ_per_mol, with H₂ as the reductant": {"ωB97M-V energy in a vacuum": 524.9, "ωB97M-V SMD solvation": 616.5, "the protons' cited hydration": -1112.5, "B3LYP-D4 nuclear motion, with spin and symmetry": -29.3, "total with no outer waters": -0.4, "ωB97M-V change to the model with outer waters": 26.1, "total with 12 outer waters": 25.7}, "species": [{"species": "[VF(H₂O)₅]²⁺", "spin": "triplet", "spins_tried": ["triplet"], "ωB97M-V_⟨S²⟩": 2.005, "coordination_number": 6, "shape": "octahedral", "opposite_each_other": ["F and H₂O", "H₂O and H₂O", "H₂O and H₂O"], "bonds_to_the_centre": [{"donor": "F", "B3LYP-D4_lengths_Å": [1.816], "ωB97M-V_bond_orders": [0.7]}, {"donor": "H₂O", "B3LYP-D4_lengths_Å": [2.028, 2.042, 2.061, 2.073, 2.074], "ωB97M-V_bond_orders": [0.38, 0.36, 0.33, 0.32, 0.32]}], "ωB97M-V_charges_e": {"V": 1.56, "F": -0.57, "H₂O, on average": 0.2}, "ωB97M-V_spin_on_the_centre": 1.96, "most_positive_proton": {"on": "O", "ωB97M-V_charge_e": 0.453, "B3LYP-D4_bond_length_Å": 0.973}, "ωB97M-V_levels_eV": {"highest filled": -10.426, "lowest empty": -0.727}, "ωB97M-V_dipole_D": 6.99, "ωB97M-V_SMD_solvation_energy_kJ_per_mol": -971.6, "B3LYP-D4_zero_point_energy_kJ_per_mol": 329.8, "symmetry_number": 4, "searched": {"relaxations by the learned potential": 132, "constitutions ranked by DFT": 6, "forms that DFT began to relax": 6}, "other_forms": [{"form": "[VF(H₂O)₆]²⁺", "spin": "triplet", "shape": "capped trigonal prismatic", "donors": {"F": 1, "H₂O": 6}, "free_energy_above_it_with_no_outer_waters_kJ_per_mol": {"ωB97M-V": 33.5, "PBE0-D3(BJ)": 39.9, "r²SCAN-D4": 29.4, "LC-ωPBE-D3(BJ)": 44.2}}], "B3LYP-D4_harmonic_wavenumbers_cm⁻¹": "99i 35i 65 90 108 135 141 156 160 170 178 187 204 212 275 307 332 363 394 401 416 427 444 455 589 621 637 656 674 684 1573 1574 1576 1588 1591 3719 3720 3725 3728 3732 3798 3798 3798 3801 3806", "B3LYP-D4_atoms_Å": "V 0.000 0.000 0.000; F 0.262 1.617 0.782; O 2.000 -0.409 0.003; O -0.255 -1.844 -0.885; O -2.015 0.212 -0.094; O -0.191 -0.904 1.857; O 0.244 0.802 -1.896; H -0.514 -2.624 -0.365; H 2.592 0.116 -0.564; H -2.548 0.196 0.719; H -0.458 -0.341 2.604; H -0.230 0.389 -2.638; H -0.722 -1.716 1.923; H 2.457 -0.548 0.851; H 0.355 -2.149 -1.579; H -2.422 0.853 -0.703; H 0.135 1.763 -2.001", "its_clusters_with_outer_waters": [{"hydrogen_bonds_given_to_the_outer_waters": 10, "hydrogen_bonds_taken_from_them": 1, "ωB97M-V_charge_on_them_e": 0.81, "B3LYP-D4_bonds_to_the_centre_Å": {"F": [1.853], "H₂O": [2.026, 2.037, 2.037, 2.059, 2.092]}, "ωB97M-V_chemical_potential_less_that_with_no_outer_waters_kJ_per_mol": -57.9}], "the_first_cluster's_B3LYP-D4_atoms_Å": "V 0.000 0.000 0.000; F -0.542 1.648 0.650; O 1.958 0.421 0.367; O 0.631 -1.820 -0.662; O -1.912 -0.512 -0.436; O -0.197 -0.848 1.902; O 0.252 0.794 -1.882; H 0.031 -2.611 -0.692; H 2.616 0.344 -0.379; H -2.522 -0.824 0.287; H -0.812 -0.336 2.499; H 0.098 0.199 -2.659; H -0.581 -1.772 1.883; H 2.343 0.000 1.181; H 1.261 -1.893 -1.430; H -2.088 -1.057 -1.251; H -0.216 1.653 -2.068; O -1.438 -3.211 1.800; H -1.343 -3.587 0.898; H -1.252 -3.934 2.446; O -2.124 0.354 3.328; H -2.781 -0.206 2.855; H -2.183 0.088 4.258; O -0.006 -1.022 -3.882; H 0.868 -1.428 -3.669; H 0.033 -0.753 -4.812; O -0.957 3.146 -2.337; H -1.275 3.261 -3.246; H -1.750 3.243 -1.785; O -1.116 -3.849 -0.867; H -1.627 -3.380 -1.570; H -0.799 -4.676 -1.260; O -0.933 -5.128 3.694; H 0.003 -5.379 3.737; H -1.403 -5.965 3.553; O 3.683 0.197 -1.673; H 3.744 1.011 -2.197; H 4.606 0.001 -1.362; O -3.409 -1.387 1.613; H -2.855 -2.192 1.774; H -4.318 -1.695 1.479; O -2.183 -2.052 -2.608; H -2.986 -2.060 -3.151; H -1.449 -1.735 -3.191; O 2.309 -1.875 -2.747; H 2.911 -1.142 -2.459; H 2.867 -2.652 -2.897; O 2.476 -0.789 2.707; H 2.898 -1.661 2.645; H 1.512 -0.966 2.641; O 6.140 -0.457 -0.740; H 6.788 -0.660 -1.434; H 6.558 0.244 -0.215"}, {"species": "[VF(H₂O)₅]⁺", "spin": "quartet", "spins_tried": ["quartet"], "ωB97M-V_⟨S²⟩": 3.753, "coordination_number": 6, "shape": "octahedral", "opposite_each_other": ["F and H₂O", "H₂O and H₂O", "H₂O and H₂O"], "bonds_to_the_centre": [{"donor": "F", "B3LYP-D4_lengths_Å": [2.0], "ωB97M-V_bond_orders": [0.37]}, {"donor": "H₂O", "B3LYP-D4_lengths_Å": [2.178, 2.18, 2.182, 2.184, 2.191], "ωB97M-V_bond_orders": [0.23, 0.23, 0.23, 0.23, 0.21]}], "ωB97M-V_charges_e": {"V": 1.16, "F": -0.78, "H₂O, on average": 0.12}, "ωB97M-V_spin_on_the_centre": 2.93, "most_positive_proton": {"on": "O", "ωB97M-V_charge_e": 0.432, "B3LYP-D4_bond_length_Å": 0.971}, "ωB97M-V_levels_eV": {"highest filled": -7.191, "lowest empty": 0.44}, "ωB97M-V_dipole_D": 8.71, "ωB97M-V_SMD_solvation_energy_kJ_per_mol": -355.1, "B3LYP-D4_zero_point_energy_kJ_per_mol": 322.8, "symmetry_number": 4, "searched": {"relaxations by the learned potential": 132, "constitutions ranked by DFT": 5, "forms that DFT began to relax": 6}, "B3LYP-D4_harmonic_wavenumbers_cm⁻¹": "56i 36i 42 103 106 108 114 114 116 123 134 145 152 155 282 294 322 341 344 366 375 390 399 404 433 517 527 535 548 561 1580 1583 1584 1585 1587 3752 3754 3755 3756 3756 3824 3826 3826 3827 3828", "B3LYP-D4_atoms_Å": "V 0.000 0.000 0.000; F 1.430 -0.094 1.395; O 0.641 1.954 -0.736; O -1.560 0.033 -1.538; O -1.321 1.043 1.385; O -0.799 -1.930 0.629; O 1.335 -0.902 -1.466; H 2.047 -1.456 -1.109; H 0.604 2.685 -0.099; H -2.422 -0.352 -1.310; H -2.271 0.857 1.317; H -0.297 -2.379 1.329; H -1.763 0.898 -1.930; H -0.926 -2.600 -0.062; H 0.934 -1.426 -2.178; H -1.109 0.948 2.328; H 1.532 1.994 -1.119", "its_clusters_with_outer_waters": [{"hydrogen_bonds_given_to_the_outer_waters": 10, "hydrogen_bonds_taken_from_them": 7, "ωB97M-V_charge_on_them_e": 0.27, "B3LYP-D4_bonds_to_the_centre_Å": {"F": [2.095], "H₂O": [2.179, 2.18, 2.18, 2.184, 2.189]}, "ωB97M-V_chemical_potential_less_that_with_no_outer_waters_kJ_per_mol": -38.8}], "the_first_cluster's_B3LYP-D4_atoms_Å": "V 0.000 0.000 0.000; F 1.036 -0.300 1.795; O 1.312 1.659 -0.531; O -1.096 0.305 -1.859; O -1.294 1.470 0.959; O -1.354 -1.637 0.529; O 1.311 -1.416 -1.022; H 1.648 -2.191 -0.506; H 1.555 2.291 0.197; H -2.074 0.133 -1.814; H -2.184 1.090 1.135; H -0.905 -2.238 1.174; H -0.970 1.223 -2.202; H -1.668 -2.199 -0.225; H 0.881 -1.774 -1.838; H -0.935 1.740 1.832; H 2.158 1.331 -0.924; O 2.384 -3.342 0.579; H 2.967 -4.025 0.218; H 2.972 -2.671 1.011; O 0.435 -2.193 -5.822; H 1.213 -1.667 -6.067; H -0.262 -1.888 -6.425; O 3.398 0.284 -1.612; H 2.747 -0.451 -1.514; H 3.508 0.403 -2.567; O -0.245 -1.961 -3.165; H -0.562 -1.049 -2.977; H -0.012 -2.003 -4.122; O -0.304 2.851 -2.423; H 0.153 2.988 -3.266; H 0.398 2.578 -1.787; O 1.824 3.398 1.474; H 1.369 2.928 2.214; H 2.757 3.439 1.733; O -3.688 -0.467 -1.671; H -3.842 -0.312 -0.715; H -3.401 -1.404 -1.717; O -2.298 -2.918 -1.674; H -2.516 -3.861 -1.723; H -1.576 -2.758 -2.332; O 0.268 -2.808 2.381; H 0.930 -3.273 1.831; H 0.596 -1.880 2.363; O -3.532 -0.110 1.112; H -4.120 -0.318 1.854; H -2.844 -0.817 1.091; O 3.543 -1.145 1.684; H 3.873 -1.221 2.591; H 2.639 -0.751 1.769; O 0.361 1.821 3.153; H 0.680 0.944 2.817; H 0.279 1.744 4.115"}], "run_times": ["a search by a learned potential (OrbMol-v2, with a cheap continuum), with single points and forces by B3LYP-D4 in C-PCM water in PySCF, 2 runs (20 atoms): 231 to 275 s each on 8 vCPUs (AMD EPYC).", "relaxation of the likeliest forms by B3LYP-D4 in C-PCM water, in PySCF, 3 runs (17 to 20 atoms): 301 to 632 s each on 8 vCPUs (AMD EPYC).", "a search by a learned potential (OrbMol-v2, with a cheap continuum), with single points by B3LYP-D4 in C-PCM water in PySCF (3 atoms): 18 s on 8 vCPUs (AMD EPYC).", "relaxation of the likeliest forms by B3LYP-D4 in C-PCM water, in PySCF (3 atoms): 17 s on 4 vCPUs (AMD EPYC).", "vibrations by B3LYP-D4 in C-PCM water, in PySCF, 2 runs (2 to 3 atoms): 5 to 7 s each on 4 vCPUs (AMD EPYC).", "def2-TZVPD single points in PySCF, in four functionals in SMD water, and in ωB97M-V also in C-PCM and a vacuum, 9 runs (2 to 20 atoms): 5 to 560 s each on 4 vCPUs (AMD EPYC).", "vibrations by B3LYP-D4 in C-PCM water, in PySCF, 4 runs (17 to 20 atoms): 244 to 566 s each on 16 vCPUs (AMD EPYC).", "a search of outer waters by a learned potential (OrbMol-v2, with a cheap continuum), 2 runs (53 atoms): 828 to 928 s each on 32 vCPUs (AMD EPYC).", "relaxation with outer waters by B3LYP-D4 in C-PCM water, in PySCF, 3 runs (53 atoms): 911 to 1,585 s each on 16 vCPUs (AMD EPYC, Intel Xeon).", "vibrations with outer waters by B3LYP-D4 in C-PCM water, in PySCF, 6 runs (53 atoms): 1,518 to 1,912 s each on 32 vCPUs (AMD EPYC).", "def2-TZVPD single points in PySCF, in three functionals in SMD water, 2 runs (53 atoms): 1,480 to 1,530 s each on 16 vCPUs (AMD EPYC, Intel Xeon).", "a search of outer waters by a learned potential (OrbMol-v2, with a cheap continuum), with a closed-shell stand-in for the centre (53 atoms): 1,219 s on 32 vCPUs (AMD EPYC).", "relaxation by B3LYP-D4 in C-PCM water, in PySCF (2 atoms): 17 s on 4 vCPUs (AMD EPYC)."]}